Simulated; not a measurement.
{"formula": "HgSbI", "space_group": "C2/m", "property": "orbital make-up of the electronic states", "method": {"name": "r²SCAN+rVV10, with Löwdin's projections of the states", "program": "our DFT code", "known_error": "In our tests on 61 crystals, our DFT code and VASP agreed within 0.05 eV on a centre and 1 point on a share nine times in ten, but another choice of orbitals often changes a share by 10 to 60% of itself, and typically moves a centre by 0.1 eV, or by 0.3 for an early metal's d and 0.7 for a metal's p."}, "notes": ["Our DFT code projects the states on free atoms' orbitals, made orthogonal by Löwdin's method, and our own script averages over energy, so counts and shares are approximate.", "A shell's centre is the mean energy of the middle 80% of its filled states, over all its element's atoms, and its marks are the means around their 10% and 90% points. Its count includes its share of the bonds, so a formally empty shell has one too.", "Energies are from the valence-band top, and states are counted down to −17 eV. A shell may have gaps between its marks, so its centre is a mean and needn't be a level. Weight in a distant band can pull a mark far out, and the centre too.", "The shares of the highest filled and the lowest empty state are means over any states that are degenerate with them. Those within 0.3 eV can differ, since a flatter band nearby can outweigh that state.", "These states are calculated without spin–orbit coupling, which would split Hg 5d, I 5p and Sb 5p."], "caution": "Some of these results are doubtful; see the notes after them.", "values": {"filled_shells": {"Hg 5d": {"electrons_per_atom": 9.9, "centre_eV": -6.9, "lower_mark_eV": -7.3, "upper_mark_eV": -6.4}, "Sb 5s": {"electrons_per_atom": 1.9, "centre_eV": -8.63, "lower_mark_eV": -11.0, "upper_mark_eV": -3.7}, "Sb 5p": {"electrons_per_atom": 3.3, "centre_eV": -2.31, "lower_mark_eV": null, "upper_mark_eV": -0.7}, "I 5p": {"electrons_per_atom": 5.5, "centre_eV": -2.59, "lower_mark_eV": -5.1, "upper_mark_eV": -1.3}}, "shares_within_0.3_eV_of_the_valence_band_top_percent": {"Sb 5p": 62, "I 5p": 22, "Sb 5s": 9, "Hg 5d": 1, "the rest": 6}, "shares_within_0.3_eV_of_the_conduction_band_bottom_percent": {"Sb 5p": 36, "I 5p": 14, "Sb 5s": 2, "Hg 5d": 2, "the rest": 46}, "shares_of_the_highest_filled_state_percent": {"Sb 5p": 58, "I 5p": 26, "Sb 5s": 8, "Hg 5d": 1, "the rest": 8}, "shares_of_the_lowest_empty_state_percent": {"Sb 5p": 42, "I 5p": 11, "Hg 5d": 2, "Sb 5s": 1, "the rest": 44}}, "structure": {"cell": {"a": 13.755, "b": 4.169, "c": 8.076, "beta": 114.31}, "sites": [["Hg", "4i", 0.1435, 0, 0.111], ["Sb", "4i", 0.1713, 0, 0.4616], ["I", "4i", 0.4027, 0, 0.1689]], "relaxed_in": "r²SCAN+rVV10", "starting_structure": "a calculated one from the Alexandria database"}, "ground_state": {"method": "r²SCAN+rVV10", "program": "our DFT code", "energy_above_hull_meV_per_atom": 29, "magnetic_order": "none"}, "notes_on_the_results": {"notes": ["Part of Sb 5p lies far down, among the s bands, which pull its lower mark down to −6.7 eV, so that isn't given as a value.", "The rest of the states lies in shells that aren't named, such as most elements' outer s, or in no orbital, as between the atoms. At the conduction-band bottom it is so large that the named shells are a poor description. Most metals' empty p shells aren't projected on, so their neighbours' counts and shares take in part of that weight.", "The remaining notes are on the crystal's structure and ground state.", "At its size, the gap in r²SCAN+rVV10 is typically 20 to 40% too narrow, by our tests, and can be under half the real one."]}, "run_times": {"this_property": ["Our DFT code, r²SCAN+rVV10 single point with density of states (6 atoms, 196 k-points, 1,568-point k-mesh for the density of states): 29 s on 16 vCPUs (Intel Xeon)."]}}